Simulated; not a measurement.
{"formula": "RbNbO3", "space_group": "P4mm", "property": "point defect", "of": {"defect": "C on O's site", "site": ["O", "2c", 0.5, 0, 0.5974]}, "method": {"name": "r²SCAN supercell at one k-point, searched from several starting structures in PBEsol, corrected for its size, and set against HSE06's band edges", "program": "VASP 6.6.1, with our DFT code for the band edges and the permittivity, and pydefect 0.10.1 for the correction", "known_error": "Twenty-four acceptors' levels were 0.26 eV from measured ones on average, and mostly too deep; formation energies were 0.5 eV off for Schottky and Frenkel pairs, nearly all in halides, and a like calculation of neutral oxygen vacancies was 0.8 eV off."}, "notes": ["Its structure at a charge of 0 isn't described here, and may differ by bonds that are broken or made. No charge more positive than +4 was calculated, though it may reach one, so a level may be missing, and the formation energy too high. Only the nearest neighbours are listed, so longer bonds may be left out. In such a compound of Nb, HSE06's gap may be too wide as well as too narrow, and the levels' depths err with it. The edges' error also passes into the formation energies of charged states, and of those with a shallow or localised carrier.", "The remaining notes are on the crystal's structure and ground state.", "The measured crystal that matches it was made under high pressure, and may be only metastable at normal pressure.", "A real form can lie above another if it is made at high pressure or temperature. DFT can also misrank two forms, as r²SCAN puts rutile above anatase, and hcp Co above bcc.", "The gap in r²SCAN is typically 20 to 30% too narrow, by our tests."], "caution": "Some of these results are doubtful; see the notes after them.", "values": {"host_band_gap_eV": 3.06, "stable_charges": null, "transition_levels": [{"charges": "+4/+3", "above_valence_band_eV": 1.92, "below_conduction_band_eV": 1.14}, {"charges": "+3/+2", "above_valence_band_eV": null, "below_conduction_band_eV": null}, {"charges": "+2/+1", "above_valence_band_eV": null, "below_conduction_band_eV": null}, {"charges": "+1/0", "above_valence_band_eV": null, "below_conduction_band_eV": null}, {"charges": "0/-1", "above_valence_band_eV": null, "below_conduction_band_eV": null}, {"charges": "-1/-2", "above_valence_band_eV": 2.53, "below_conduction_band_eV": 0.53}], "growth_for_these_energies": {"favours_the_defect": "most", "chemical_potentials_from_elements_at_0_K_eV": {"C": 0.0, "O": -3.84}, "in_equilibrium_with": ["elemental C", "solid Rb₃NbO₄ from Alexandria", "solid Nb₆C₅ from the Materials Project"]}, "unpaired_electrons": {"+4": 0, "+3": 1, "+2": 0, "+1": 1, "0": 0, "-1": 1, "-2": 0}}, "structure": {"cell": {"a": 3.837, "c": 5.506}, "sites": [["Rb", "1a", 0, 0, 0], ["Nb", "1b", 0.5, 0.5, 0.5083], ["O", "1b", 0.5, 0.5, 0.1854], ["O", "2c", 0.5, 0, 0.5974]], "relaxed_in": "r²SCAN", "starting_structure": "a measured one from the Crystallography Open Database"}, "ground_state": {"method": "r²SCAN", "program": "our DFT code", "energy_above_hull_meV_per_atom": 19, "magnetic_order": "none"}, "notes_on_the_results": {"notes": ["Charges from +4 to −2 were calculated, in a supercell of 50 atoms whose images lie 10.2 Å apart. There, at one mean-value k-point, away from Γ, VASP relaxed 22 defect structures with PBEsol, and then, with r²SCAN, the best at each charge that the defect held. A relaxation stops, often at its first step in the second functional, once it is predicted to gain under 4 meV more in the first or 8 meV in the second, and that gain is counted. One that runs out of steps may have up to 50 meV left. The size correction (after Kumagai and Oba) uses a static permittivity of 6 to 42 by axis. Of two sites it is on the one that is lowest at a charge of −2, by 0.67 eV in PBEsol. Its other charges were started only there, and on another site its levels may differ.", "Aligned by the mean electrostatic potential, HSE06's valence-band top lies 0.70 eV below r²SCAN's, and its conduction-band bottom 0.30 eV above r²SCAN's, whose gap is 2.07 eV with the supercell's settings. Unless it is said below, a deep level stays put while those edges move, so its depth changes by that edge's shift.", "At a charge of −2, it has 2 Nb at 1.94 Å, where O had 2 Nb at 1.98 Å. At a charge of −1, with one unpaired electron and 47% of the atoms' spin on one C, it has 2 Nb at 2.03 Å and 2 Rb at 2.96 Å, where O had 2 Nb at 1.98 Å and 2 Rb at 2.93 Å. At a charge of +1, with one unpaired electron and 69% of the atoms' spin on one C and one O, it has 1 O at 1.37 Å and 1 Nb at 2.09 Å, where O had 2 Nb at 1.98 Å (of which 1 Nb is now 2.20 Å away), and lies 0.7 Å off the site, and one O atom has moved 0.8 Å towards the defect's site. At a charge of +3, with one unpaired electron and 34% of the atoms' spin on one C, it has 2 O at 1.35 Å and 1 Nb at 2.12 Å, where O had 2 Nb at 1.98 Å (of which 1 Nb is now 2.74 Å away), and lies 1.0 Å off the site, and one O atom has moved 1.1 Å towards the defect's site. At a charge of +4, it has 2 O at 1.30 Å, where O had 2 Nb at 1.98 Å (of which 2 Nb are now 2.34 to 2.57 Å away), and lies 1.0 Å off the site, and 2 O atoms have moved 0.7 to 0.9 Å towards the defect's site.", "The following capture's numbers are only for information, and aren't settled, since the energy of one of its two charges isn't. At a charge of +1 the defect can capture a hole from the valence-band top, which frees 1.83 eV. The atoms then move, by 4.0 amu^½ Å in mass-weighted distance, and give 1.16 eV to phonons, so the emission peaks at 0.67 eV. Of that relaxation, 0.41 eV is the correction for the cell's size, mostly for the ions' polarisation beyond it. The motion and its forces are only those within the cell. By the forces that set off that motion, the phonons' mean energy is 83 meV, and so the Huang–Rhys factor is 14. That makes the band 0.73 eV wide at half its height in the cold, and 0.76 eV at 300 K. The two states' parabolas cross 0.10 eV up, which is the classical barrier to capture without light. Any error in HSE06's gap passes into these energies. This capture is at the level (+2/+1), 1.83 eV above the valence-band top and 1.23 eV below the conduction-band bottom. That isn't among the levels above, since the state at a charge of +2 misses being stable by 0.13 eV where it comes nearest. In that state, it has 1 O at 1.27 Å and 1 Nb at 2.11 Å, where O had 2 Nb at 1.98 Å (of which 1 Nb is now 2.33 Å away), and lies 0.5 Å off the site, and one O atom has moved 1.1 Å towards the defect's site.", "The closed shell at a charge of +2 came out unstable beside a stable open one, from whose structure it wasn't started. So a lower form or spin of it may have been missed, and its energy and levels aren't settled. The closed shell at a charge of 0 came out unstable beside a stable open one, from whose structure it wasn't started. So a lower form or spin of it may have been missed, and its energy and levels aren't settled. That charge may be the lowest in mid-gap, so the energy there isn't settled.", "These numbers aren't settled, and are only for information. The charges that came out stable are +4, +3, +1, −1 and −2. With the Fermi level at the valence-band top, the formation energy came out at −0.07 eV at a charge of +2 and 4.28 eV at 0. Counted from the valence-band top, the runs put the level (+3/+1) at 1.96 eV and the level (+1/−1) at 2.37 eV. In mid-gap the formation energy came out at 2.05 eV.", "O₂ is taken as no richer than at 1000 K and 1 bar, and all else is at 0 K. With the Fermi level less than 1.02 eV above the valence-band top its energy is below zero, so it would form until it had pushed the Fermi level back.", "The remaining notes are on the crystal's structure and ground state.", "The crystal's relaxation moved far from the starting structure.", "Its volume ends 17% larger and its cell's c ends 28% longer than in the measured structure from which it began, which is beyond the usual error.", "The crystal lies 19 meV per atom above another structure of this formula, a measured one (COD 1530739) in space group P-1."]}, "run_times": {"this_property": ["Our DFT code, r²SCAN single point (5 atoms, 100 k-points): 6 s on 4 vCPUs (Intel Xeon).", "Our DFT code, HSE06 single point with band energies (5 atoms, 108 k-points, bands at 2 k-points): 11 s on 16 vCPUs (AMD EPYC).", "Our DFT code, r²SCAN single point with band energies (5 atoms, 216 k-points, bands at 4 k-points): 11 s on 4 vCPUs (Intel Xeon).", "Our DFT code, r²SCAN DFPT Γ-point phonons, permittivity and Born charges with their ground state (5 atoms, 100 k-points, further k-points of its own for the field's response): 63 s on 4 vCPUs (Intel Xeon).", "pydefect, finite-size charge corrections, 27 runs: 1 to 3 s each on 4 vCPUs, summing to 53 s.", "Its runs, timed or not, include those on the perfect crystal, and any on an element, but not those behind its hull of competing phases."]}}